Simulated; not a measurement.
{"material": "amorphous SiO₂/largely crystalline HfO₂ with an oxide layer of 75% Ho and 25% Ge", "family": "dipole layers between amorphous silica and largely crystalline hafnia", "design": {"dopant": "Ho", "codopant": "Ge", "share": 25}, "added_cations_1e14_per_cm2": {"Ge": 1.81, "Ho": 5.44}, "method": "Learned potentials made this structure. NEP89 quenched the two films, and PET-MAD relaxed them, and then, with every mass set to 25 u, melted the middle of the stack at 5000 K, held it at 3200 K for 4.5 ps, cooled it to 1400 K in 9 ps and then to 100 K, and relaxed it. r²SCAN in our DFT code at 500 eV (PAW, Γ point, dipole correction) then relaxed it for up to 12 steps, towards 0.12 eV/Å. Atoms tagged 0 stayed where the potentials put them, and those tagged 2 moved as one body. The undoped stacks' and crystalline oxides' values were calculated beforehand in our DFT code, with the same PAW files. A threshold shift is the vacuum step of a blank, which is the same stack with a layer of HfO₂, less this stack's. The learned potential is poor for open 4f shells, so it melted Y in place of Ho, and only the DFT relaxation tells the two apart. There Ho is trivalent, with its 4f electrons held in the core, so their levels are left out of the gap.", "check_against_measurements": "This method missed its check: for six elements, differences between mean shifts were 0.32 V off, where 0.25 was allowed and predicting no change gives 0.44. That supports a large change's direction, and not its size. The other quantities are unchecked. No measured shift was compared for Ge. No measured shift was compared for Ho.", "limits": "There is no silicon channel, gate metal or fixed charge, and the layer was put at the interface by hand. The potentials have no explicit long-range electrostatics. PET-MAD's energies favour large dipoles more than r²SCAN's do, so it probably exaggerates differences between layers. The slab's free faces can set its gap. The melt's height is fixed by an assumed volume for each oxide, which the added thickness mostly repeats.", "note": "This is one small glass. Its step scatters from glass to glass by 0.6 to 1.2 V, depending on the layer, so only the mean of many is a prediction. A state's shares are as our DFT code divides it among the atoms, and another division would give other shares.", "caution": "Some of these results are doubtful; see the notes after them.", "zero_of_the_shifts": "The blank only adds HfO₂ to HfO₂, which should shift nothing, yet its vacuum step lies 0.26 ± 0.05 V from that of the stack with no layer, for an unknown cause. So the zero of these shifts is unsure by about that much, and those from the blank were mostly more negative than the measured ones.", "threshold_shift_of_all_cells_V": {"mean": -0.332, "standard_error": 0.077, "cells": 127, "mean_from_the_stack_with_no_layer": -0.067}, "r2SCAN": {"vacuum_step_hafnia_less_silica_eV": -1.661, "slab_gap_eV": 4.039, "highest_filled_state_shares": {"Si": 0.04, "O": 0.96, "Hf": 0.0, "Ho": 0.0, "Ge": 0.0}, "lowest_empty_state_shares": {"Si": 0.03, "O": 0.53, "Hf": 0.24, "Ho": 0.06, "Ge": 0.14}, "threshold_shift_V": -0.134, "largest_force_left_eV_per_angstrom": 0.632, "dopants": {"Ge": {"effective_coordination_number": 4.4, "oxygen_bond_angstrom": 1.8, "share_of_its_oxygens_on_Si": 0.44, "share_of_its_oxygens_on_Hf": 0.44}, "Ho": {"effective_coordination_number": 4.75, "oxygen_bond_angstrom": 2.216, "share_of_its_oxygens_on_Si": 0.32, "share_of_its_oxygens_on_Hf": 0.64}}, "Si_O_Si_bridges": 42, "oxygens_on_one_Si": 12, "O_O_bonds": 0}, "structure_from_the_learned_potentials": {"cell_angstrom": [10.5, 10.5, 29.0], "elements": "Si O O Si O O Si O O O O O O O O O O O Si Si O Si O O O O Si Si O O Si O O Si Si O Si O Si Si O O O O Si Si O O O O O O O Si Si O O O Si Si Si O O Si O O O Si O O O Si O O O O Hf O O O O Hf O O O O Hf O O O O O O Hf O Hf O O Hf O O O O Hf Hf Hf Hf Hf O Hf Hf Hf Hf O Hf Hf Hf O Hf O O O O Hf O Hf O O O O O O O O O O Hf O O Hf O Hf O O Ho Ge O O O O Ge Ho O O Ho O Ho O Ho Ho O O O O O", "tags": "001001101000110110010000100110111011001001111000011011011100100101110101111211211112112222121222212212221121211121221122111221112212122211222112111111111111111111111", "positions_angstrom": [[9.808, 4.388, 6.044], [6.827, 3.411, 7.837], [10.217, 5.612, 10.257], [0.954, 9.727, 6.491], [6.502, 7.398, 5.495], [5.191, 5.865, 9.351], [2.943, 4.492, 9.234], [2.878, 5.903, 8.4], [8.297, 7.677, 9.814], [0.759, 0.532, 5.505], [5.803, 4.938, 6.047], [9.678, 7.114, 7.499], [9.321, 5.301, 12.867], [4.114, 0.396, 13.928], [9.866, 4.404, 7.658], [3.56, 8.397, 9.496], [7.156, 9.043, 13.446], [4.779, 7.23, 7.332], [6.358, 0.833, 6.479], [6.687, 8.34, 14.886], [8.28, 4.0, 5.649], [10.03, 7.358, 5.936], [0.396, 3.266, 5.551], [7.738, 0.859, 7.378], [6.262, 3.726, 10.444], [0.888, 8.255, 5.81], [6.811, 3.658, 6.241], [10.184, 6.241, 11.839], [3.868, 9.876, 11.579], [4.859, 0.7, 7.195], [10.378, 4.348, 9.208], [3.589, 5.064, 13.3], [6.027, 3.724, 13.154], [3.263, 0.778, 7.629], [5.739, 4.298, 9.006], [3.083, 4.712, 10.837], [3.914, 7.117, 8.675], [10.159, 9.804, 7.513], [4.721, 4.224, 14.119], [6.037, 6.415, 6.69], [4.265, 3.652, 8.656], [3.834, 3.026, 14.783], [5.194, 1.649, 11.827], [1.445, 3.851, 9.08], [2.324, 4.916, 12.254], [0.844, 1.93, 6.356], [7.196, 6.24, 7.849], [6.655, 10.052, 5.498], [10.175, 5.834, 5.369], [2.59, 1.562, 11.959], [9.413, 3.218, 9.871], [2.39, 1.992, 6.919], [1.306, 6.179, 12.244], [3.925, 0.771, 12.376], [7.415, 8.677, 5.892], [5.219, 7.621, 15.018], [10.405, 1.583, 11.664], [3.476, 0.522, 9.236], [9.21, 0.554, 8.025], [8.287, 7.394, 8.267], [1.184, 2.056, 12.582], [6.299, 2.237, 5.634], [8.869, 8.301, 5.248], [4.278, 9.8, 10.014], [10.222, 1.77, 7.556], [7.781, 2.04, 11.668], [0.633, 7.746, 14.889], [6.305, 2.812, 11.762], [7.6, 8.695, 7.535], [8.952, 0.587, 9.698], [2.43, 9.941, 7.159], [9.137, 1.917, 10.733], [10.01, 5.138, 16.201], [8.817, 2.61, 15.349], [6.247, 5.392, 20.088], [6.281, 8.963, 23.741], [6.315, 4.04, 18.516], [2.805, 7.945, 19.585], [2.783, 8.965, 23.743], [9.72, 0.138, 20.046], [2.741, 0.186, 19.991], [9.724, 9.377, 18.37], [5.892, 1.559, 15.781], [4.528, 6.56, 21.738], [7.852, 2.74, 17.856], [6.223, 7.91, 19.733], [4.526, 2.562, 23.315], [9.779, 6.524, 23.7], [1.03, 9.284, 21.929], [2.779, 3.711, 23.752], [9.737, 5.41, 20.036], [6.277, 1.269, 23.685], [7.972, 5.32, 18.144], [2.78, 10.4, 22.209], [1.022, 1.314, 21.73], [6.282, 10.4, 22.213], [4.525, 1.309, 21.729], [0.82, 8.058, 17.735], [9.781, 10.404, 22.215], [9.781, 8.967, 23.747], [9.738, 2.712, 19.703], [4.53, 9.282, 21.924], [8.03, 1.313, 21.733], [4.531, 7.816, 23.319], [1.01, 1.575, 19.58], [7.999, 1.523, 19.671], [1.027, 2.562, 23.32], [9.768, 4.237, 18.273], [6.274, 3.711, 23.742], [1.087, 6.868, 19.681], [8.045, 6.775, 19.606], [0.953, 6.557, 16.319], [8.032, 7.816, 23.32], [0.817, 0.227, 18.024], [6.278, 5.151, 22.218], [2.778, 5.151, 22.225], [4.508, 6.8, 19.589], [4.87, 5.53, 17.905], [1.03, 7.818, 23.324], [9.778, 1.272, 23.69], [6.318, 2.683, 19.997], [0.969, 1.395, 14.001], [0.98, 5.481, 18.228], [9.78, 5.154, 22.226], [8.033, 6.562, 21.737], [6.316, 9.305, 18.215], [2.909, 6.058, 16.274], [6.37, 0.117, 20.061], [8.03, 4.036, 21.932], [8.034, 9.285, 21.927], [2.891, 5.437, 20.027], [2.78, 6.523, 23.696], [8.001, 0.208, 18.079], [2.776, 1.269, 23.68], [1.029, 4.037, 21.937], [6.283, 6.52, 23.69], [7.776, 1.182, 16.209], [7.918, 7.222, 15.037], [4.525, 4.033, 21.927], [8.028, 2.565, 23.319], [9.777, 3.713, 23.752], [4.518, 1.508, 19.606], [9.441, 10.375, 15.877], [1.026, 6.565, 21.742], [8.432, 4.865, 14.709], [4.203, 1.391, 15.369], [4.642, 7.956, 17.605], [0.86, 2.912, 17.734], [8.111, 8.145, 18.074], [5.448, 5.074, 15.329], [4.641, 6.515, 16.298], [9.444, 8.674, 14.162], [2.712, 2.643, 19.712], [9.854, 7.964, 19.861], [2.835, 4.126, 18.151], [5.874, 9.669, 9.975], [0.582, 1.43, 16.016], [2.867, 0.862, 16.364], [7.589, 9.114, 11.1], [2.819, 9.583, 18.005], [4.741, 0.097, 18.168], [6.733, 9.476, 16.093], [9.641, 7.787, 12.11], [4.686, 2.914, 18.073], [1.34, 3.67, 12.617]]}, "structure_after_r2SCAN": {"cell_angstrom": [10.5, 10.5, 29.0], "elements": "Si O O Si O O Si O O O O O O O O O O O Si Si O Si O O O O Si Si O O Si O O Si Si O Si O Si Si O O O O Si Si O O O O O O O Si Si O O O Si Si Si O O Si O O O Si O O O Si O O O O Hf O O O O Hf O O O O Hf O O O O O O Hf O Hf O O Hf O O O O Hf Hf Hf Hf Hf O Hf Hf Hf Hf O Hf Hf Hf O Hf O O O O Hf O Hf O O O O O O O O O O Hf O O Hf O Hf O O Ho Ge O O O O Ge Ho O O Ho O Ho O Ho Ho O O O O O", "tags": "001001101000110110010000100110111011001001111000011011011100100101110101111211211112112222121222212212221121211121221122111221112212122211222112111111111111111111111", "positions_angstrom": [[9.808, 4.388, 6.044], [6.827, 3.411, 7.837], [10.508, 5.695, 10.101], [0.954, 9.727, 6.491], [6.502, 7.398, 5.495], [5.176, 5.867, 9.344], [2.945, 4.466, 9.19], [2.878, 5.903, 8.4], [8.3, 7.715, 9.812], [0.759, 0.532, 5.505], [5.803, 4.938, 6.047], [9.678, 7.114, 7.499], [9.424, 5.481, 12.563], [4.578, 0.708, 13.732], [9.866, 4.404, 7.658], [3.53, 8.368, 9.525], [7.742, 9.388, 13.002], [4.779, 7.23, 7.332], [6.358, 0.833, 6.479], [7.373, 8.647, 14.436], [8.28, 4.0, 5.649], [10.03, 7.358, 5.936], [0.396, 3.266, 5.551], [7.738, 0.859, 7.378], [6.435, 3.784, 10.344], [0.888, 8.255, 5.81], [6.811, 3.658, 6.241], [10.47, 6.336, 11.657], [4.046, 9.89, 11.549], [4.859, 0.7, 7.195], [10.485, 4.382, 9.142], [3.847, 5.064, 13.13], [6.179, 3.624, 12.951], [3.263, 0.778, 7.629], [5.747, 4.31, 8.97], [3.054, 4.508, 10.799], [3.914, 7.117, 8.675], [10.159, 9.804, 7.513], [5.082, 4.361, 13.922], [6.037, 6.415, 6.69], [4.265, 3.652, 8.656], [4.261, 3.33, 14.892], [5.534, 1.551, 11.452], [1.492, 3.78, 8.942], [2.486, 4.756, 12.277], [0.844, 1.93, 6.356], [7.196, 6.24, 7.849], [6.655, 10.052, 5.498], [10.175, 5.834, 5.369], [2.949, 1.698, 11.758], [9.48, 3.325, 9.854], [2.39, 1.992, 6.919], [1.487, 6.008, 12.288], [4.259, 0.85, 12.186], [7.415, 8.677, 5.892], [5.933, 7.863, 14.537], [10.727, 1.639, 11.362], [3.448, 0.502, 9.23], [9.21, 0.554, 8.025], [8.287, 7.394, 8.267], [1.471, 1.898, 12.38], [6.299, 2.237, 5.634], [8.869, 8.301, 5.248], [4.284, 9.775, 9.946], [10.222, 1.77, 7.556], [8.04, 2.098, 11.647], [1.271, 8.131, 14.429], [6.539, 2.8, 11.591], [7.6, 8.695, 7.535], [8.986, 0.618, 9.689], [2.43, 9.941, 7.159], [9.332, 1.985, 10.661], [10.594, 5.411, 15.643], [9.607, 2.665, 14.994], [6.857, 5.559, 19.516], [6.866, 9.122, 23.161], [6.884, 4.225, 17.96], [3.386, 8.123, 19.06], [3.368, 9.125, 23.163], [10.29, 0.317, 19.479], [3.332, 0.365, 19.434], [10.28, 9.59, 17.757], [6.494, 1.87, 15.36], [5.112, 6.719, 21.159], [8.424, 2.946, 17.325], [6.796, 8.079, 19.21], [5.11, 2.722, 22.735], [10.364, 6.683, 23.12], [1.614, 9.444, 21.35], [3.364, 3.87, 23.172], [10.305, 5.568, 19.432], [6.862, 1.429, 23.106], [8.536, 5.52, 17.483], [3.364, 10.559, 21.63], [1.606, 1.474, 21.15], [6.866, 10.56, 21.633], [5.11, 1.469, 21.149], [1.435, 8.258, 17.202], [10.365, 10.563, 21.636], [10.366, 9.127, 23.168], [10.329, 2.904, 19.125], [5.115, 9.442, 21.344], [8.614, 1.473, 21.154], [5.116, 7.976, 22.74], [1.593, 1.772, 19.026], [8.593, 1.744, 19.135], [1.612, 2.721, 22.74], [10.37, 4.432, 17.67], [6.859, 3.87, 23.163], [1.658, 7.054, 19.098], [8.622, 6.957, 19.012], [1.567, 6.817, 15.735], [8.617, 7.976, 22.74], [1.395, 0.42, 17.51], [6.862, 5.31, 21.639], [3.363, 5.311, 21.645], [5.07, 6.971, 19.045], [5.434, 5.73, 17.358], [1.615, 7.978, 22.745], [10.362, 1.431, 23.11], [6.893, 2.869, 19.448], [1.195, 0.842, 13.533], [1.586, 5.669, 17.633], [10.364, 5.313, 21.646], [8.618, 6.722, 21.158], [6.881, 9.515, 17.739], [3.523, 6.375, 15.705], [6.915, 0.296, 19.514], [8.615, 4.196, 21.353], [8.618, 9.444, 21.347], [3.483, 5.592, 19.439], [3.364, 6.682, 23.116], [8.532, 0.417, 17.602], [3.36, 1.428, 23.101], [1.613, 4.197, 21.358], [6.867, 6.68, 23.11], [8.359, 1.353, 15.762], [8.628, 7.592, 14.585], [5.11, 4.193, 21.348], [8.612, 2.724, 22.74], [10.362, 3.872, 23.172], [5.091, 1.696, 19.046], [10.042, 10.471, 15.628], [1.61, 6.724, 21.162], [8.796, 5.332, 14.495], [4.774, 1.645, 15.213], [5.226, 8.184, 17.091], [1.45, 3.108, 17.168], [8.645, 8.35, 17.52], [6.04, 5.332, 14.842], [5.248, 6.802, 15.803], [10.228, 9.138, 13.58], [3.29, 2.834, 19.126], [10.417, 8.115, 19.257], [3.41, 4.288, 17.538], [5.858, 9.647, 9.74], [1.107, 1.554, 15.548], [3.363, 1.064, 16.041], [7.643, 9.4, 10.808], [3.367, 9.762, 17.508], [5.306, 0.307, 17.588], [7.333, 9.801, 15.608], [10.251, 7.935, 11.818], [5.266, 3.098, 17.534], [1.6, 3.47, 12.859]]}, "notes_on_the_results": {"known_limit": "Where our DFT code holds a lanthanide's 4f shell in the core, it uses pslibrary's PAW files with an added f projector. That projector was set by agreement with VASP, so a repeat in VASP isn't wholly independent. "}, "run_times": ["melt and quench of 2 cells with the learned potential PET-MAD, 64 runs (165 atoms): 2,125 to 6,753 s each on 4 vCPUs (AMD EPYC, Intel Xeon).", "r²SCAN relaxation in our DFT code, 128 runs (165 atoms): 125 to 867 s each on 16 vCPUs (AMD EPYC, Intel Xeon).", "HSE06 single point in our DFT code, 4 runs (165 atoms): 452 to 1,089 s each on 16 vCPUs (AMD EPYC, Intel Xeon)."]}